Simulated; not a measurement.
{"formula": "La3AlSn2", "space_group": "Pnma", "property": "Mössbauer parameters", "of": {"nucleus": "119Sn"}, "method": {"name": "r²SCAN", "program": "dft", "known_error": "In our tests its isomer shifts missed 27 measured ones by 0.12 mm/s on average, and its splittings were typically a quarter off, and too large for tin(II)."}, "notes": ["The parameters are for atoms at rest. Velocities are for the γ ray of 23.87 keV. The splitting has the sign of eQVzz, for the excited level's tabulated quadrupole moment Q of −132 mb (Stone, IAEA, INDC(NDS)-0833, 2021). A site's number counts its element's sites in the structure's order.", "The hyperfine field rests on the calculated magnetic order, leaves out its orbital and dipolar parts, and isn't given as a value. At Sb in Pd₂MnSb it was 15% too large (Phys. Rev. C 13, OSTI 7362589).", "The isomer shift is against CaSnO₃ or SnO₂, from the density at the nucleus by a straight line that is fitted to the measured shifts of 27 sites. How well it ranks similar crystals hasn't been tested.", "Spin–orbit coupling is left out, which can move the gradients at and beside Sn. In our tests it moved some heavy elements' by next to nothing, and Bi's in Bi₂Se₃ by over half.", "The gradients are those of the magnetic state, whose order, uneven filling of the orbitals or slight distortion can give a site a gradient or an asymmetry that the structure's symmetry forbids.", "Where the asymmetry is near 1, the signs and Vzz's axis say little.", "The remaining notes are on the crystal's structure and ground state.", "r²SCAN can give a metal moments that are too large, or that the real one lacks, and can choose the wrong order."], "values": {"sites": {"Sn1": {"isomer_shift_mm_per_s": 1.87, "quadrupole_splitting_mm_per_s": -0.83, "Vzz_1e21_V_per_m2": 8.91, "asymmetry": 0.89, "Vzz_axis": "at 15° to its shortest bond (to Al)", "contact_hyperfine_field_T": null}, "Sn2": {"isomer_shift_mm_per_s": 1.83, "quadrupole_splitting_mm_per_s": -0.81, "Vzz_1e21_V_per_m2": 8.92, "asymmetry": 0.75, "Vzz_axis": "along b", "contact_hyperfine_field_T": null}}, "mean_isomer_shift_mm_per_s": 1.85}, "structure": {"cell": {"a": 12.95, "b": 4.567, "c": 12.714}, "sites": [["La", "4c", 0.0553, 0.25, 0.1177], ["La", "4c", 0.206, 0.25, 0.7944], ["La", "4c", 0.3805, 0.25, 0.06], ["Al", "4c", 0.1345, 0.25, 0.3654], ["Sn", "4c", 0.3052, 0.25, 0.4958], ["Sn", "4c", 0.4753, 0.25, 0.8129]], "relaxed_in": "r²SCAN", "starting_structure": "a calculated one from the Alexandria database"}, "ground_state": {"method": "r²SCAN", "program": "dft", "energy_above_hull_meV_per_atom": 58, "magnetic_order": "antiferromagnetic"}, "notes_on_the_results": {"notes": ["At Sn1 the calculation gives a contact hyperfine field of size 3.9 T.", "At Sn2 the calculation gives a contact hyperfine field of size 3.5 T.", "By Löwdin's projections, Sn1's valence shell holds 1.36 s and 3.12 p electrons, of which the p orbital along the axis of Vzz holds 0.93 electrons, and the two across it 1.09 each on average; Sn2's valence shell holds 1.28 s and 3.01 p electrons, of which the p orbital along the axis of Vzz holds 0.90 electrons, and the two across it 1.05 each on average. These counts move charge from anions to cations, so they compare only between sites with like neighbours, and to about 0.03 electron. In our tests an imbalance of under 0.2 electron followed the gradient poorly. In a few test crystals an s electron was worth about +3.6 mm/s of shift, and a p electron −0.4."]}, "run_times": {"this_property": ["r²SCAN single point with electric field gradients, 2 runs (24 atoms, spin-polarised): 6.3 min (126 k-points) and 13 min (264 k-points) on 16 vCPUs (Intel Xeon).", "r²SCAN single point (24 atoms, 126 k-points, spin-polarised): 7.2 min on 16 vCPUs (Intel Xeon).", "Together these used 7.0 vCPU-hours."]}}